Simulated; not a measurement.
{"formula": "Li3YAc2Se6", "space_group": "C2/m", "property": "effective masses", "method": {"name": "r²SCAN+rVV10 without spin–orbit coupling or phonons, as the bare bands' conductivity masses, averaged over each edge's carriers at 300 K", "program": "The DFT code and BoltzTraP2 26.3.1", "known_error": "In our tests against HSE06 with spin–orbit coupling, r²SCAN's mean masses were 8% off for the electrons of 12 semiconductors and 13% off for the holes of nine, which were mostly too light."}, "notes": ["A carrier's mass is the harmonic mean over directions.", "The distance to the next band is the least at one k-point, among the states within 0.1 eV of the edge.", "Spin–orbit coupling on its heavy atoms can change the masses markedly.", "Coordinates of k are in the reciprocal axes of the conventional cell.", "The remaining notes are on the crystal's structure and ground state.", "The gap in r²SCAN+rVV10 is typically 20 to 30% too narrow, by our tests."], "values": {"electron_mass_mₑ": 0.56, "electron_masses_by_direction_mₑ": {"at 9° from the normal to the ab plane": 0.45, "at 9° from a": 0.63, "along b": 0.65}, "electron_density_of_states_mass_mₑ": 1.0, "effective_density_of_conduction_states_at_300_K_per_cm3": 2.7e+19, "conduction_bottom_at": "near k = (1, 0.36, 0)", "distance_to_the_next_conduction_band_eV": 0.15, "hole_mass_mₑ": 0.7, "hole_masses_by_direction_mₑ": {"at 5° from the normal to the ab plane": 0.28, "along b": 2.6, "at 5° from a": 3.2}, "hole_density_of_states_mass_mₑ": 1.9, "effective_density_of_valence_states_at_300_K_per_cm3": 6.7e+19, "valence_top_at": "near k = (0, 0.13, 0)", "distance_to_the_next_valence_band_eV": 0.22}, "structure": {"cell": {"a": 17.924, "b": 4.244, "c": 7.876, "beta": 90.7}, "sites": [["Li", "2a", 0, 0, 0], ["Li", "4i", 0.3781, 0, 0.774], ["Y", "2c", 0, 0, 0.5], ["Ac", "4i", 0.307, 0, 0.2446], ["Se", "4i", 0.1572, 0, 0.0254], ["Se", "4i", 0.1592, 0, 0.4728], ["Se", "4i", 0.4843, 0, 0.2541]], "relaxed_in": "r²SCAN+rVV10", "starting_structure": "a calculated one from the Alexandria database"}, "ground_state": {"method": "r²SCAN+rVV10", "program": "dft", "energy_above_hull_meV_per_atom": 26, "magnetic_order": "none"}, "run_times": {"this_property": ["r²SCAN+rVV10 single point with band energies, 5 runs (12 atoms, 36 k-points): from 20 s (bands at 58 k-points) to 77 s (bands at 320 k-points) on 16 vCPUs (Intel Xeon), summing to 4.1 min.", "r²SCAN+rVV10 single point with band energies, 2 runs (12 atoms, 36 k-points): 43 s (bands at 1 k-point) and 53 s (bands at 21 k-points) on 4 vCPUs (Intel Xeon).", "BoltzTraP2, band interpolation and Boltzmann transport (12 atoms, 5 bands, 565 irreducible k-points): 23 s on 4 vCPUs (AMD EPYC).", "Together these used 73 vCPU-minutes."]}}